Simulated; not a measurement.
{"formula": "DyOI", "space_group": "P4/nmm", "property": "effective masses", "method": {"name": "r²SCAN+rVV10 without spin–orbit coupling or phonons, as the bare bands' conductivity masses, averaged over each edge's carriers at 300 K", "program": "Our DFT code and BoltzTraP2 26.3.1", "known_error": "We have no test with 4f electrons in the core, and in our tests against HSE06 with spin–orbit coupling, r²SCAN's mean masses were 8% off for the electrons of 12 semiconductors and 13% off for the holes of nine, which were mostly too light."}, "notes": ["A carrier's mass is the harmonic mean over directions.", "The distance to the next band is the least at one k-point, among the states within 0.1 eV of the edge.", "Spin–orbit coupling on its heavy atoms can change the masses markedly.", "Real 4f levels, which are left out, can lie within the gap, and then take the place of a band edge.", "Coordinates of k are in the reciprocal axes of the conventional cell.", "The remaining notes are on the crystal's structure and ground state.", "Dy is calculated as trivalent, with its 4f electrons held in the core, so their moment and levels are left out. Its PAW file is pslibrary's, regenerated with an added f projector that was set by agreement with VASP.", "The gap in r²SCAN+rVV10 is usually too narrow, but the 4f levels that are left out, above all Pr's and Tb's, can really lie inside a wide gap, and make the real one narrower still.", "With spin–orbit coupling a gap in r²SCAN+rVV10 is usually too narrow, so it needn't be nearer the real one than the gap without.", "The ground state's values with spin–orbit coupling are our DFT code's without it, plus the changes that VASP finds in r²SCAN, since our DFT code can't add it with our PAW files that hold 4f electrons in the core."], "caution": "The crystal's structure or ground state is in some doubt; see the notes after the results.", "values": {"electron_mass_mₑ": 1.7, "electron_masses_by_direction_mₑ": {"in the ab plane": 2.3, "along c": 1.2}, "electron_density_of_states_mass_mₑ": 5.1, "effective_density_of_conduction_states_at_300_K_per_cm3": 2.9e+20, "conduction_bottom_at": "near k = (0.42, 0.42, 0)", "distance_to_the_next_conduction_band_eV": 0.0, "hole_mass_mₑ": 0.69, "hole_masses_by_direction_mₑ": {"in the ab plane": 0.5, "along c": 2.6}, "hole_density_of_states_mass_mₑ": 3.5, "effective_density_of_valence_states_at_300_K_per_cm3": 1.7e+20, "valence_top_at": "near k = (0.33, 0, 0)", "distance_to_the_next_valence_band_eV": 0.0}, "structure": {"origin_choice": 2, "cell": {"a": 3.908, "c": 9.182}, "sites": [["Dy", "2c", 0.25, 0.25, 0.1186], ["O", "2a", 0.75, 0.25, 0], ["I", "2c", 0.25, 0.25, 0.6764]], "relaxed_in": "r²SCAN+rVV10", "starting_structure": "a calculated one, made by putting other elements into a structure from the Materials Project or the Crystallography Open Database and relaxing it with the learned potential PET-OMat"}, "ground_state": {"method": "r²SCAN+rVV10", "program": "our DFT code", "energy_above_hull_meV_per_atom": 0, "magnetic_order_without_4f_moments": "none"}, "notes_on_the_results": {"notes": ["The remaining notes are on the crystal's structure and ground state.", "The ground state's band edges weren't searched for again with spin–orbit coupling, so its gap with that may be too wide."]}, "run_times": {"this_property": ["Our DFT code, r²SCAN+rVV10 single point with band energies, 2 runs (6 atoms, 64 k-points): 6 s (bands at 2 k-points) and 8 s (bands at 50 k-points) on 4 vCPUs (Intel Xeon).", "Our DFT code, r²SCAN+rVV10 single point with band energies, 5 runs (6 atoms, 64 k-points): from 3 s (bands at 251 k-points) to 12 s (bands at 320 k-points) on 16 vCPUs, summing to 44 s.", "BoltzTraP2, band interpolation and Boltzmann transport (6 atoms, 6 bands, 750 irreducible k-points): 30 s on 4 vCPUs (AMD EPYC).", "Together these used 15 vCPU-minutes."]}}